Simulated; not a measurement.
{"formula": "LaPdCu", "space_group": "P-6m2", "property": "Bader charges", "method": {"name": "r²SCAN, with Bader's analysis of the density", "program": "our DFT code", "known_error": "In our tests on over 100 crystals, our DFT code's and VASP's mean charges of an element differed by 0.01 e in the median, and by about 0.3 e at most, in perchlorates, where our DFT code's match a calculation with all the electrons."}, "notes": ["A Bader charge is not an oxidation state: in a salt it's usually smaller, and in an alloy it also counts how the atoms share the space.", "Our own script averages the atoms' charges, and gives any maximum of the density on a bond between two like atoms of a non-metal or metalloid to those atoms.", "Electrons between the atoms, as in an electride, count as an atom's unless the density has a maximum there."], "caution": "The crystal's structure or ground state is in some doubt; see the notes after the results.", "structure": {"cell": {"a": 4.389, "c": 3.887}, "sites": [["La", "1a", 0, 0, 0], ["Pd", "1d", "1/3", "2/3", 0.5], ["Cu", "1f", "2/3", "1/3", 0.5]], "relaxed_in": "r²SCAN", "starting_structure": "a calculated one from the Alexandria database"}, "values": {"mean_charges_e": {"La": 1.54, "Pd": -1.07, "Cu": -0.47}, "mean_basin_volumes_Å3": {"La": 22.2, "Pd": 24.2, "Cu": 18.4}}, "ground_state": {"method": "r²SCAN", "program": "our DFT code", "energy_above_hull_meV_per_atom": 23, "magnetic_order": "none"}, "notes_on_the_results": {"notes": ["The remaining notes are on the crystal's structure and ground state.", "Learned potentials relaxed some other structures of this formula and put them higher, and DFT didn't calculate them, so one may still be lower."]}, "run_times": {"this_property": ["Our DFT code, r²SCAN single point with Bader charges (3 atoms, 3,825 k-points): 22 s on 4 vCPUs (AMD EPYC)."]}}